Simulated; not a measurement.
{"formula": "Cr2S3", "space_group": "P2_1/m", "property": "magnetic ordering temperature, exchange couplings and magnons", "method": {"name": "r²SCAN fit to collinear orders' energies, with a classical Monte Carlo", "program": "The DFT code and UppASD 6.0.2", "known_error": "On insulators in our tests, it came within a quarter of the measured ordering temperature for 8 of 17, and was mostly too high."}, "notes": ["The couplings are from the energies of collinear orders, with the relaxed crystal held. 42 runs were made, in cells of up to 30 atoms. The k-meshes have 60 to 168 points.", "The magnons are from linear spin-wave theory without anisotropy.", "The Curie–Weiss temperature is much rougher than an ordering temperature, and can have the wrong sign where couplings compete.", "A coupling's neighbours are the number of such pairs that an atom of its first site has, on average.", "With the same couplings, quantum spins S would have mean-field and Curie–Weiss temperatures (S + 1)/S times as large as these classical ones.", "For Cr, Mn, Fe and Ni, r²SCAN's couplings are about 1.2 to 2.2 times too strong (judging by Alaei et al., arXiv:2504.15764). Classical spins order too low, which partly hides that in the temperature.", "An element's sites are numbered as they come in the structure.", "The remaining notes are on the crystal's structure and ground state.", "r²SCAN can choose the wrong magnetic order, or give one to a crystal that really has none."], "caution": "The crystal's structure or ground state is in some doubt; see the notes after the results.", "structure": {"cell": {"a": 6.011, "b": 3.449, "c": 8.68, "beta": 102.9}, "sites": [["Cr", "2e", 0.1369, 0.25, 0.1595], ["Cr", "2e", 0.2728, 0.25, 0.5109], ["S", "2e", 0.5232, 0.25, 0.334], ["S", "2e", 0.7715, 0.25, 0.9963], ["S", "2e", 0.962, 0.25, 0.652]], "relaxed_in": "r²SCAN", "starting_structure": "a calculated one from the Alexandria database"}, "values": {"neel_temperature_K": 122, "mean_field_temperature_K": 331, "curie_weiss_temperature_K": -20, "model_keeps_the_order": true, "magnon_bandwidth_meV": 83, "fastest_magnon_speed_km_per_s": 8.2, "slowest_magnon_speed_km_per_s": 1.5, "mean_spins_with_what_they_induce_μB": {"Cr1": 3.0, "Cr2": 3.0}, "chief_couplings": [{"pair": "Cr1–Cr2", "distance_Å": 2.98, "neighbours": 1, "spins": "opposed", "J_meV": -29.2}, {"pair": "Cr1–Cr2", "distance_Å": 4.38, "neighbours": 2, "spins": "parallel", "J_meV": -0.9}, {"pair": "Cr1–Cr2", "distance_Å": 4.51, "neighbours": 2, "spins": "opposed", "J_meV": 2.0}, {"pair": "Cr1–Cr2", "distance_Å": 4.56, "neighbours": 2, "spins": "opposed", "J_meV": 1.8}, {"pair": "Cr1–Cr2", "distance_Å": 5.87, "neighbours": 1, "spins": "opposed", "J_meV": 0.8}, {"pair": "Cr1–Cr2", "distance_Å": 6.04, "neighbours": 2, "spins": "opposed", "J_meV": 0.1}, {"pair": "Cr1–Cr2", "distance_Å": 6.65, "neighbours": 2, "spins": "opposed", "J_meV": -0.5}, {"pair": "Cr1–Cr2", "distance_Å": 6.75, "neighbours": 1, "spins": "parallel", "J_meV": 1.0}, {"pair": "Cr1–Cr2", "distance_Å": 7.43, "neighbours": 2, "spins": "parallel", "J_meV": -0.26}, {"pair": "Cr2–Cr2", "distance_Å": 3.27, "neighbours": 2, "spins": "opposed", "J_meV": -17.8}, {"pair": "Cr2–Cr2", "distance_Å": 3.45, "neighbours": 2, "spins": "parallel", "J_meV": -3.3}, {"pair": "Cr2–Cr2", "distance_Å": 3.67, "neighbours": 2, "spins": "parallel", "J_meV": 3.6}, {"pair": "Cr2–Cr2", "distance_Å": 5.87, "neighbours": 2, "spins": "opposed", "J_meV": 0.9}, {"pair": "Cr2–Cr2", "distance_Å": 6.01, "neighbours": 2, "spins": "opposed", "J_meV": 0.06}, {"pair": "Cr2–Cr2", "distance_Å": 6.93, "neighbours": 4, "spins": "opposed", "J_meV": -1.3}, {"pair": "Cr1–Cr1", "distance_Å": 3.36, "neighbours": 2, "spins": "parallel", "J_meV": 20.6}, {"pair": "Cr1–Cr1", "distance_Å": 3.45, "neighbours": 2, "spins": "parallel", "J_meV": 15.8}, {"pair": "Cr1–Cr1", "distance_Å": 5.92, "neighbours": 2, "spins": "parallel", "J_meV": 1.5}, {"pair": "Cr1–Cr1", "distance_Å": 5.92, "neighbours": 2, "spins": "opposed", "J_meV": 0.21}, {"pair": "Cr1–Cr1", "distance_Å": 6.9, "neighbours": 2, "spins": "parallel", "J_meV": -1.3}]}, "measured": ["Measured on Cr2S3 (trigonal, R-3): Curie-Weiss temperature -585 K (Curie-Weiss fit above 300 K).", "Measured on Cr2S3 (β, R-3): Curie-Weiss temperature -636 K.", "Measured on Cr2S3 (rhombohedral, R-3): Curie-Weiss temperature -610 K (fitted over 245-940 K).", "Measured on Cr2S3 (phase not stated): Néel temperature 120 K.", "Measured on Cr2S3 (hexagonal): Néel temperature 125 K."], "ground_state": {"method": "r²SCAN", "program": "dft", "energy_above_hull_meV_per_atom": 13, "magnetic_order": "antiferromagnetic"}, "notes_on_the_results": {"notes": ["They are fitted to E = −Σ J e·e over pairs of unit vectors, so a positive J favours parallel spins. There are 30 couplings, out to 7.4 Å, which take in those of longer bonds. Of the couplings, 10 are too small to tell from none, and taken as none. The fit misses the energies by 0.25 meV per spin, where those energies span 68 meV per spin.", "All of one atom's couplings add up to: Cr1 +93.1, Cr2 +59.9 meV. In such a sum each counts as positive where it favours this order. In the model, parallel spins lie 41 meV per spin above this order, with the structure held.", "In the model this order is stable against every small turn, so no spiral, canting or other order lies lower.", "The remaining notes are on the crystal's structure and ground state.", "The crystal lies 13 meV per atom above another structure of this formula, a measured one (COD 9007441) in space group R-3.", "Against the structure on which the magnetic orders were first compared, the lowest one's relaxation strains the crystal by up to 1.2% and shifts atoms by up to 0.08 Å.", "Without a U, the gap in r²SCAN of a compound with moments on an open d shell can be several times too narrow."]}, "run_times": {"this_property": ["r²SCAN single point, 42 runs (spin-polarised): from 27 s (10 atoms, 168 k-points) to 8.4 min (30 atoms, 60 k-points) on 4 vCPUs (Intel Xeon), summing to 87 min.", "UppASD, classical Heisenberg Monte Carlo temperature scan with the model's ground state and spin waves (8 spins and 108 couplings per cell, supercells of some thousands of spins): 32 s on 16 vCPUs (AMD EPYC).", "Together these used 5.9 vCPU-hours."]}}